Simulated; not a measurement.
{"formula": "UV2O6", "space_group": "P-31m", "property": "a calculation that gave no result", "of": {"calculation": "the phonons' Boltzmann equation", "settings": {"functional": "r2SCAN+U", "temperature": 300, "grain": 100}}, "method": {"name": "the phonons' Boltzmann equation, for the crystal as relaxed in r²SCAN+U (U = 1 eV on uranium and 1 eV on V)", "program": "dft"}, "notes": ["The remaining notes are on the crystal's structure and ground state.", "The ground state's moments on uranium are the spins alone, without the orbital moments that spin–orbit coupling brings. The real moments on uranium, and their order, may be quite different, or they may vanish.", "The ground state's two gaps alone don't show whether spin–orbit coupling has inverted the bands.", "In our tests on oxides, the gap in r²SCAN with a U missed measured ones by 0.5 eV on average, and was about as often too wide as too narrow.", "With spin–orbit coupling a gap in r²SCAN+U is usually too narrow, unless the bands are inverted, so it needn't be nearer the real one than the gap without.", "r²SCAN+U can choose the wrong magnetic order, or give one to a crystal that really has none."], "structure": {"cell": {"a": 5.035, "c": 4.686}, "sites": [["U", "1a", 0, 0, 0], ["V", "2d", "1/3", "2/3", 0.5], ["O", "6k", 0.3424, 0, 0.2657]], "relaxed_in": "r²SCAN+U (U = 1 eV on uranium and 1 eV on V)", "starting_structure": "a calculated one from the Materials Project"}, "ground_state": {"method": "r²SCAN+U", "program": "dft", "energy_above_hull_meV_per_atom": 66, "magnetic_order": "ferromagnetic", "kind_of_order_is_decided_in_this_method": false}, "notes_on_the_results": {"notes": ["The conductivity isn't settled, since in 2 of the first 2 pairs of displaced supercells the electrons settled with other magnetic moments than the crystal's at rest.", "The remaining notes are on the crystal's structure and ground state.", "Another structure of this formula, one from the Materials Project in space group P-1, which starts out like the crystal and relaxes to a lower minimum, lies 58 meV per atom below the crystal."]}, "run_times": {"this_calculation": ["Drawing of randomly displaced supercells: 1 s on 4 vCPUs (AMD EPYC).", "r²SCAN+U single point, 4 runs (spin-polarised): from 77 s (27 atoms, 60 k-points) to 7.7 min (45 atoms, 45 k-points) on 16 vCPUs (AMD EPYC), summing to 18 min.", "Together these used 4.9 vCPU-hours."]}}